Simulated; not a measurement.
{"formula": "Sc6InP2Se3", "space_group": "C2/m", "property": "plasma frequency and Fermi velocity", "method": {"name": "r²SCAN", "program": "The DFT code and BoltzTraP2 26.3.1", "known_error": "In our tests on 28 metals, its plasma frequencies missed the measured ones by 13% in the median and were mostly too high, most of all in the magnets Fe and FeSn, at 1.7 and 2.6 times the measured."}, "notes": ["BoltzTraP2 interpolated the bands from 614 irreducible k-points. The sums over the Fermi surface are at 300 K, without spin–orbit coupling. The plasma frequency is Drude's, unscreened. All electrons are taken to have one mean free path λ, which isn't calculated. Correlations that make electrons heavier are left out."], "values": {"plasma_frequency_eV": 2.85, "rms_fermi_velocity_1e5_m_per_s": 4.3, "resistivity_times_mean_free_path_1e-16_ohm_m2": 27.5, "lowest_plasma_frequency_eV": 2.42, "highest_plasma_frequency_eV": 3.08, "resistivity_times_mean_free_path_along_best_axis_1e-16_ohm_m2": 23.7, "resistivity_times_mean_free_path_along_worst_axis_1e-16_ohm_m2": 34.6}, "structure": {"cell": {"a": 16.978, "b": 3.802, "c": 7.91, "beta": 103.79}, "sites": [["Sc", "4i", 0.1713, 0, 0.1047], ["Sc", "4i", 0.1741, 0, 0.5706], ["Sc", "4i", 0.4943, 0, 0.7344], ["In", "2a", 0, 0, 0], ["P", "4i", 0.3322, 0, 0.6634], ["Se", "2c", 0, 0, 0.5], ["Se", "4i", 0.3341, 0, 0.1695]], "relaxed_in": "r²SCAN", "starting_structure": "a calculated one from the Alexandria database"}, "ground_state": {"method": "r²SCAN", "program": "dft", "energy_above_hull_meV_per_atom": 92, "magnetic_order": "none"}, "notes_on_the_results": {"notes": ["The plasma frequency is 3.08 eV along b, 3.01 at 11° from [101] and 2.42 at 24° from c, with a root mean square of 2.85. On their own k-mesh, these sums have 0.35 states per eV and atom at the Fermi level.", "The resistivity times λ is 23.7 × 10⁻¹⁶ Ω m² along b, 26.4 at 29° from [101] and 34.6 at 12° from [10−1], with a harmonic mean of 27.5."]}, "run_times": {"this_property": ["r²SCAN single point with band energies, 5 runs (12 atoms, 200 k-points): from 11 s (bands at 320 k-points) to 30 s (bands at 614 k-points) on 16 vCPUs, summing to 84 s.", "BoltzTraP2, band interpolation and Boltzmann transport, 3 runs (12 atoms, 5 bands): from 3 s (86 irreducible k-points) to 3 s (614 irreducible k-points) on 4 vCPUs (Intel Xeon), summing to 9 s.", "Together these used 23 vCPU-minutes."]}}